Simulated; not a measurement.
{"formula": "Ho2Fe3Si5", "space_group": "P4/mnc", "property": "relaxed structure and formation energy", "method": {"name": "r²SCAN", "program": "our DFT code", "known_error": "On magnetic metals in our tests, it missed measured formation enthalpies by 0.08 eV per atom and volumes by 2% on average. Its competing phases and elements may have used any of our builds. Put on one zero, their energies agreed within 0.13 meV per atom in nine of ten, but about one magnetic run in fifty ended in another state."}, "notes": ["A learned potential took the relaxation's first steps, and DFT finished it. No distortion of lower symmetry was looked for, except any that an order of spins or orbitals brings, so the crystal may be unstable against one.", "The hull is built from a list of measured and predicted phases of these elements, in the same method. Most of those were relaxed by a learned potential and then loosely by DFT, which in a few left the potential's cell as it was.", "The states at the Fermi level are averaged over about 0.1 eV.", "A label such as Fe1 counts that element's sites, in the structure's order.", "Ho is calculated as trivalent, with its 4f electrons held in the core, so their moment and levels are left out. Its PAW file is pslibrary's, regenerated with an added f projector that was set by agreement with VASP.", "Holding 4f in the core leaves false steps in formation energy from one lanthanide to the next. The energy above the hull mostly cancels these steps. r²SCAN puts the magnetic metals Cr, Fe and Co too low in energy beside many of their compounds, so one that has been made can seem unstable, most of all where that element is among its competing phases. In our tests, the formation energies of CoSb, Co₂P, Zr₂Co, HfCo₂, FeGe, FeSi and Cr₃Si lay about 0.1 to 0.2 eV per atom above measured ones, but those of Pt's alloys with Cr or Fe (CrPt₃, FePt, FePt₃ and Fe₃Pt) lay about as far below. A frozen 4f shell overstates the lanthanides' contraction.", "r²SCAN can give a metal moments that are too large, or that the real one lacks, and can choose the wrong order."], "caution": "Some of these results are doubtful; see the notes after them.", "values": {"formation_energy_eV_per_atom": -0.574, "energy_above_hull_meV_per_atom": 0, "band_gap_eV": 0.0, "states_at_fermi_level_per_eV_per_atom": 0.3, "unenhanced_sommerfeld_coefficient_mJ_per_K2_per_mol_of_atoms": 0.72, "density_g_per_cm3": 7.34, "volume_Å3_per_atom": 14.43, "magnetic_order_without_4f_moments": "antiferromagnetic", "kind_of_order_is_decided_in_this_method": false, "net_moment_without_4f_moments_μB_per_formula_unit": 0.0, "dimensions_of_bonding": 3, "is_polar": false, "nearest_neighbours_Å": {"Fe–Si": 2.3, "Ho–Si": 2.74}, "neighbours": {"Ho": "9 Si at 2.74 to 3.01 Å, 5 Fe (2 at 3.07, 2 at 3.11 and 1 at 3.39 Å) and 2 Ho at 3.60 Å [2 more Fe at 3.50 Å]", "Fe1": "6 Si (4 at 2.30 and 2 at 2.58 Å), 2 Fe at 2.73 Å and 4 Ho at 3.11 Å", "Fe2": "6 Si (2 at 2.33, 3 at 2.34 and 1 at 2.40 Å), 2 Fe at 2.78 Å and 2 Ho at 3.07 Å", "Si1": "4 Fe at 2.33 Å, 1 Si at 2.50 Å and 4 Ho at 2.94 Å", "Si2": "3 Fe (2 at 2.34 and 1 at 2.58 Å), 4 Si (2 at 2.45 and 2 at 2.73 Å) and 4 Ho at 3.01 Å", "Si3": "4 Fe (2 at 2.30, 1 at 2.34 and 1 at 2.40 Å), 2 Si at 2.45 Å and 3 Ho (1 at 2.74 and 2 at 2.90 Å)"}, "lowest_mixture_of_other_formulas": [{"formula": "HoFeSi2", "space_group": "P2_1/m", "share_of_atoms": 0.6, "formation_energy_eV_per_atom": -0.636, "structure_is_by_analogy": true}, {"formula": "HoFe2Si2", "space_group": "I4/mmm", "share_of_atoms": 0.25, "formation_energy_eV_per_atom": -0.59, "structure_is_from": "the Materials Project"}, {"formula": "FeSi2", "space_group": "Cmce", "share_of_atoms": 0.15, "formation_energy_eV_per_atom": -0.284, "structure_is_from": "the Materials Project"}], "energy_above_that_mixture_meV_per_atom": -3}, "structure": {"cell": {"a": 10.29, "c": 5.451}, "sites": [["Ho", "8h", 0.0689, 0.2372, 0], ["Fe", "4d", 0, 0.5, 0.25], ["Fe", "8h", 0.3544, 0.6237, 0], ["Si", "4e", 0, 0, 0.2703], ["Si", "8g", 0.1774, 0.6774, 0.25], ["Si", "8h", 0.1788, 0.4793, 0]], "relaxed_in": "r²SCAN", "before_relaxation": {"source": "a calculated one from the Materials Project", "space_group": "P4/mnc", "cell": {"a": 10.288, "c": 5.453}, "sites": [["Ho", "8h", 0.0692, 0.2372, 0], ["Fe", "4d", 0, 0.5, 0.25], ["Fe", "8h", 0.3544, 0.6237, 0], ["Si", "4e", 0, 0, 0.2703], ["Si", "8g", 0.1772, 0.6772, 0.25], ["Si", "8h", 0.1788, 0.4793, 0]]}}, "notes_on_the_results": {"notes": ["The formation energy is relative to hcp Ho (taken without spin, though weak 5d moments would lower that metal by about 20 meV per atom in r²SCAN with 4f frozen), ferromagnetic bcc Fe and diamond Si.", "Another structure of this formula, one built by analogy in space group Ibam, lies 12 meV per atom above the crystal.", "The relaxed crystal is itself among the listed phases, one from the Materials Project, and the Materials Project or the COD lists a sample in its space group.", "The magnetic order is undecided, since the lowest states are too close to rank with confidence."]}, "run_times": {"relaxation_and_ground_state": ["The learned potential PET-OMat, first guess at the structure, which DFT may not use (40 atoms): 11 s on 4 vCPUs (AMD EPYC).", "Our DFT code, r²SCAN single point, 52 runs: from 12 s (40 atoms, 80 k-points, light settings) to 5.2 min (40 atoms, 160 k-points, spin-polarised) on 16 vCPUs (AMD EPYC), summing to 77 min.", "Our DFT code, r²SCAN single point (40 atoms, 80 k-points, spin-polarised, light settings): 8.0 min on 32 vCPUs (Intel Xeon).", "Our DFT code, r²SCAN relaxation, 6 runs (40 atoms, spin-polarised): from 45 s to 3.0 min (both of those: 72 k-points, 5 steps) on 16 vCPUs (AMD EPYC), summing to 11 min.", "Our DFT code, r²SCAN single point, 8 runs (40 atoms, 80 k-points, spin-polarised, light settings): 3.5 to 6.9 min each on 16 vCPUs, summing to 41 min.", "Our DFT code, r²SCAN single point (40 atoms, 80 k-points, spin-polarised, light settings): 16 min on 32 vCPUs (AMD EPYC).", "Our DFT code, r²SCAN single point, with its SCF unconverged (40 atoms, 80 k-points, spin-polarised, light settings): 15 min on 16 vCPUs (AMD EPYC).", "Our DFT code, r²SCAN relaxation, with its SCF unconverged (40 atoms, 72 k-points, spin-polarised, 1 step): 7.3 min on 16 vCPUs (AMD EPYC).", "Our DFT code, r²SCAN relaxation (40 atoms, 72 k-points, spin-polarised, 11 steps): 40 min on 32 vCPUs (AMD EPYC).", "Our DFT code, r²SCAN single point with band energies (40 atoms, 160 k-points, bands at 94 k-points, spin-polarised): 79 s on 16 vCPUs (AMD EPYC).", "Together these used 75 vCPU-hours."]}}